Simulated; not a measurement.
{"formula": "LaSbS2Br2", "space_group": "P2_1/c", "property": "the gap in a hybrid made for molecules, with unscreened exchange at long range", "method": {"name": "a long-range corrected hybrid, starting from the crystal as relaxed in r²SCAN+rVV10", "program": "dft", "settings": {"hybrid": "CAM-B3LYP"}, "run_in": "CAM-B3LYP", "as_run": ["The DFT code calculated the crystal as relaxed in r²SCAN+rVV10, with no atom moved, in CAM-B3LYP, which has 19% exact exchange at short range and 65% at long range, with parameters fitted to molecules."], "in_general": "CAM-B3LYP (Yanai et al., 2004) and LC-ωPBE (Vydrov and Scuseria, 2006) lack a crystal's screening. Spin–orbit coupling and zero-point motion are left out. Allowing for those, in our tests CAM-B3LYP's gaps were 1 to 3 eV too wide in semiconductors and main-group oxides, and LC-ωPBE's 4 to 5, reaching 5 and 7 with partly filled d shells. CAM-B3LYP was within about 1 eV in alkali halides and alkaline-earth fluorides. The DFT code gives the levels and the moments. Our own scripts find the band edges, taking levels between the k-mesh's points from a like hybrid of shorter range."}, "notes": ["The DFT code calculated the crystal as relaxed in r²SCAN+rVV10, with no atom moved, in CAM-B3LYP, which has 19% exact exchange at short range and 65% at long range, with parameters fitted to molecules."], "structure": {"cell": {"a": 8.796, "b": 9.226, "c": 17.235, "beta": 104.43}, "sites": [["La", "4e", 0.1125, 0.1307, 0.2354], ["La", "4e", 0.3775, 0.6239, 0.256], ["Sb", "4e", 0.2277, 0.6584, 0.9462], ["Sb", "4e", 0.2328, 0.0464, 0.9569], ["S", "4e", 0.0287, 0.6498, 0.4492], ["S", "4e", 0.1613, 0.6699, 0.8017], ["S", "4e", 0.1644, 0.0703, 0.8121], ["S", "4e", 0.4262, 0.6481, 0.4483], ["Br", "4e", 0.0532, 0.617, 0.1261], ["Br", "4e", 0.3375, 0.5668, 0.6573], ["Br", "4e", 0.3419, 0.1801, 0.6647], ["Br", "4e", 0.4223, 0.1208, 0.3685]], "relaxed_in": "r²SCAN+rVV10", "starting_structure": "a measured one from the Crystallography Open Database"}, "values": {"band_gap_by_CAM-B3LYP_in_eV": 5.73}, "notes_on_the_results": {"notes": ["Band gap (CAM-B3LYP): 5.73 eV, indirect, from the zone-boundary point k = (0.5, 0, 0) to a point near k = (0.27, 0, −0.56). At their nearest, the two edges' k-points lie 0.21 Å⁻¹ apart. The least direct gap is 5.78 eV, at a point near k = (0.39, 0, −0.61). r²SCAN+rVV10's own gap is 2.45 eV, from a point near k = (0.47, 0.21, 0.14) to a point near k = (0.27, 0, −0.56), and its least direct gap is 2.49 eV. Here k is in the reciprocal axes of the conventional cell."]}, "run_times": {"this_calculation": ["CAM-B3LYP single point (48 atoms, 4 k-points): 10 min on 32 vCPUs (AMD EPYC).", "The DFT code, double-range-separated hybrid single point with band energies (48 atoms, 4 k-points, bands at 9 k-points): 26 min on 32 vCPUs (Intel Xeon).", "Together these used 20 vCPU-hours."]}}